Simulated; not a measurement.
{"material": "amorphous SiO₂/largely crystalline HfO₂ with an oxide layer of C, at 3.6×10¹⁴ cations/cm²", "family": "thinner and thicker dipole layers between amorphous silica and largely crystalline hafnia", "design": {"dopant": "C", "codopant": null, "share": 50, "cations": 4}, "added_cations_1e14_per_cm2": {"C": 3.63}, "method": "Learned potentials made this structure. NEP89 quenched the two films, and PET-MAD relaxed them, and then, with every mass set to 25 u, melted the middle of the stack at 5000 K, held it at 3200 K for 4.5 ps, cooled it to 1400 K in 9 ps and then to 100 K, and relaxed it. r²SCAN at 500 eV (PAW, Γ point, dipole correction) then relaxed it for up to 12 steps, towards 0.12 eV/Å. Atoms tagged 0 stayed where the potentials put them, and those tagged 2 moved as one body. The undoped stacks' and crystalline oxides' values were calculated beforehand in the DFT code, with the same PAW files. A threshold shift is the vacuum step of a blank, which is the same stack with a layer of HfO₂, less this stack's. In trials with C alone, at eight cations a cell, no chain of bonds joined the silica to the hafnia in 12 of 16 cells. The shift of such a cell is that of two separate faces with the oxide between them, and not of a bonded gate stack. About half of the carbon was free CO₂. The blank's layer has as many cations as this one. What HSE06 adds to the blank is taken from a blank with eight. No cell was tested for whether bonds still join the silica to the hafnia.", "check_against_measurements": "At this dose the method failed its check. With La, Al and Y, mean shifts from the blank were 0.165 V off, where predicting no shift gives 0.166, though the three came out in the measured order. From the stack with no layer, which wasn't the check's zero, they were 0.05 V off. The measured values were interpolated or scaled from other doses, and the other elements and quantities are unchecked at this one. No measured shift was compared for C.", "limits": "There is no silicon channel, gate metal or fixed charge, and the layer was put at the interface by hand. The potentials have no explicit long-range electrostatics. PET-MAD's energies favour large dipoles more than r²SCAN's do, so it probably exaggerates differences between layers. The slab's free faces can set its gap. The melt's height is fixed by an assumed volume for each oxide, which the added thickness mostly repeats.", "note": "This is one small glass. Its step scatters from glass to glass by 0.6 to 1.2 V, depending on the layer, so only the mean of many is a prediction. A state's shares are as the DFT code divides it among the atoms, and another division would give other shares.", "zero_of_the_shifts": "The blank only adds HfO₂ to HfO₂, which should shift nothing, yet its vacuum step lies 0.21 ± 0.05 V from that of the stack with no layer, for an unknown cause. So the zero of these shifts is unsure by about that much, and those from the blank were mostly more negative than the measured ones.", "r2SCAN": {"vacuum_step_hafnia_less_silica_eV": -1.522, "slab_gap_eV": 4.309, "highest_filled_state_shares": {"O": 0.95, "Si": 0.0, "Hf": 0.05, "C": 0.0}, "lowest_empty_state_shares": {"O": 0.41, "Si": 0.0, "Hf": 0.34, "C": 0.25}, "threshold_shift_V": -0.848, "largest_force_left_eV_per_angstrom": 0.235, "dopants": {"C": {"effective_coordination_number": 2.49, "oxygen_bond_angstrom": 1.217, "share_of_its_oxygens_on_Si": 0.0, "share_of_its_oxygens_on_Hf": 0.8}}, "Si_O_Si_bridges": 44, "oxygens_on_one_Si": 8, "O_O_bonds": 0}, "structure_from_the_learned_potentials": {"cell_angstrom": [10.5, 10.5, 29.0], "elements": "O O Si O Si Si Si O O O O Si O O O O O O O Si O Si O Si O Si Si O O Si O Si O O O O O Si O O Si O Si Si O O Si O O O O Si Si O O O Si O Si O O O O O O O O Si O Si Si O O O O O Hf O O Hf Hf Hf O O Hf O O O O O Hf O O Hf Hf Hf Hf O O O O O Hf O Hf O O O Hf O O O O O O O Hf Hf Hf Hf Hf O Hf Hf O O O O O O Hf O O Hf O O O Hf O O Hf O O O O O C C O C O O O O C O", "tags": "101011100100100101101010100100100100001110111010000001001110011101100010112121111111211222211212121111211221211222221111112121111111211112211111111111111111", "positions_angstrom": [[3.44, 1.168, 10.058], [4.858, 1.587, 7.761], [4.83, 6.674, 9.666], [4.294, 5.002, 6.839], [8.811, 1.419, 11.171], [3.313, 1.818, 11.541], [3.056, 4.848, 11.498], [9.667, 4.363, 6.243], [8.791, 8.791, 8.387], [2.713, 3.294, 11.293], [9.619, 6.216, 7.907], [8.195, 3.984, 6.864], [6.28, 6.423, 13.167], [8.882, 0.385, 5.292], [7.023, 5.058, 6.508], [9.096, 2.94, 10.707], [2.601, 3.229, 6.027], [2.452, 0.935, 12.569], [6.524, 3.511, 10.446], [2.325, 1.642, 6.128], [1.633, 5.496, 11.891], [7.65, 1.052, 6.138], [3.772, 5.612, 10.272], [9.894, 7.629, 8.643], [7.918, 6.417, 16.925], [5.708, 5.776, 7.096], [1.197, 8.036, 6.367], [9.891, 6.212, 12.707], [0.794, 8.129, 7.965], [0.125, 5.529, 6.813], [5.492, 7.55, 10.883], [8.999, 10.402, 8.392], [2.305, 1.253, 7.731], [4.082, 4.991, 12.717], [0.942, 1.291, 5.386], [7.701, 0.554, 7.69], [5.988, 5.991, 8.683], [3.509, 1.893, 8.638], [6.026, 1.358, 15.064], [8.007, 7.749, 11.714], [4.893, 5.874, 13.785], [0.524, 9.231, 5.515], [6.474, 7.746, 12.215], [9.769, 2.405, 13.824], [0.065, 3.721, 13.296], [8.339, 3.732, 8.461], [0.634, 5.243, 13.158], [3.242, 3.494, 8.648], [4.696, 9.592, 7.204], [5.389, 7.23, 6.434], [7.774, 2.646, 6.085], [4.857, 0.524, 6.503], [4.173, 8.086, 7.112], [8.38, 5.422, 10.593], [3.883, 7.493, 8.605], [3.593, 0.827, 5.519], [8.045, 3.962, 10.024], [8.625, 10.084, 15.386], [9.122, 6.649, 11.34], [1.544, 5.079, 7.473], [6.196, 0.616, 5.604], [7.245, 1.293, 11.595], [4.827, 1.957, 12.056], [10.088, 7.357, 10.233], [0.556, 6.672, 5.746], [9.174, 0.396, 9.955], [4.972, 4.854, 15.074], [10.387, 0.167, 5.872], [2.803, 8.039, 6.251], [2.924, 4.26, 7.242], [6.27, 2.596, 11.791], [10.269, 0.291, 7.482], [5.091, 2.618, 20.428], [8.566, 0.761, 20.772], [6.114, 4.476, 21.884], [10.252, 9.144, 17.862], [1.84, 6.222, 22.861], [5.06, 6.251, 20.522], [1.048, 9.277, 15.107], [8.091, 4.823, 18.232], [6.852, 7.796, 17.758], [2.816, 8.44, 15.074], [6.57, 3.53, 13.057], [8.758, 8.277, 20.794], [9.525, 0.973, 22.639], [7.242, 3.221, 19.303], [3.412, 8.8, 17.198], [6.113, 0.975, 21.892], [8.311, 2.723, 22.986], [3.169, 7.974, 22.822], [7.002, 6.228, 21.266], [5.7, 0.99, 17.947], [3.257, 1.0, 18.997], [1.84, 9.719, 22.865], [4.094, 7.95, 21.103], [7.003, 2.724, 21.266], [10.374, 10.381, 16.279], [8.309, 6.218, 22.981], [1.863, 0.881, 16.698], [9.484, 1.111, 17.992], [6.682, 3.93, 16.994], [6.088, 8.92, 16.276], [9.526, 4.474, 22.626], [3.672, 10.251, 15.074], [2.201, 1.193, 14.552], [3.165, 0.971, 22.812], [0.088, 2.716, 21.923], [1.707, 4.104, 17.168], [7.003, 9.725, 21.269], [8.528, 4.605, 20.883], [2.704, 6.244, 21.046], [8.308, 9.719, 22.992], [0.087, 6.221, 21.925], [0.087, 9.719, 21.934], [6.112, 7.975, 21.893], [0.8, 4.469, 23.699], [4.086, 4.535, 21.014], [4.029, 0.849, 20.959], [6.584, 3.22, 15.001], [2.358, 2.823, 18.56], [6.759, 10.023, 14.817], [10.152, 5.856, 18.708], [9.525, 7.974, 22.635], [5.48, 2.888, 18.338], [3.167, 4.475, 22.811], [7.25, 6.364, 19.278], [9.464, 3.331, 17.738], [2.68, 9.652, 21.042], [2.175, 8.536, 12.805], [2.111, 9.08, 10.557], [2.804, 4.567, 15.662], [5.1, 9.662, 20.372], [0.799, 0.974, 23.708], [9.378, 9.788, 19.46], [6.277, 9.073, 13.116], [1.462, 7.269, 18.912], [8.503, 2.832, 14.72], [1.838, 2.72, 22.859], [0.798, 7.968, 23.706], [7.547, 9.343, 18.949], [3.974, 0.489, 17.145], [3.834, 4.156, 18.958], [1.463, 5.605, 14.53], [2.593, 2.774, 20.898], [9.598, 1.322, 12.59], [2.753, 3.008, 14.518], [3.801, 7.555, 17.33], [9.939, 2.3, 18.289], [3.906, 2.564, 16.937], [0.563, 6.567, 18.808], [3.111, 6.755, 16.597], [4.024, 7.18, 14.17], [0.403, 2.368, 19.119], [0.213, 1.517, 14.83], [2.147, 8.826, 11.672], [4.784, 7.228, 18.038]]}, "structure_after_r2SCAN": {"cell_angstrom": [10.5, 10.5, 29.0], "elements": "O O Si O Si Si Si O O O O Si O O O O O O O Si O Si O Si O Si Si O O Si O Si O O O O O Si O O Si O Si Si O O Si O O O O Si Si O O O Si O Si O O O O O O O O Si O Si Si O O O O O Hf O O Hf Hf Hf O O Hf O O O O O Hf O O Hf Hf Hf Hf O O O O O Hf O Hf O O O Hf O O O O O O O Hf Hf Hf Hf Hf O Hf Hf O O O O O O Hf O O Hf O O O Hf O O Hf O O O O O C C O C O O O O C O", "tags": "101011100100100101101010100100100100001110111010000001001110011101100010112121111111211222211212121111211221211222221111112121111111211112211111111111111111", "positions_angstrom": [[3.453, 1.167, 10.067], [4.858, 1.587, 7.761], [4.823, 6.651, 9.645], [4.294, 5.002, 6.839], [8.897, 1.405, 11.15], [3.375, 1.769, 11.582], [3.104, 4.791, 11.446], [9.667, 4.363, 6.243], [8.791, 8.791, 8.387], [2.743, 3.235, 11.323], [9.619, 6.216, 7.907], [8.195, 3.984, 6.864], [6.402, 6.36, 13.101], [8.882, 0.385, 5.292], [7.023, 5.058, 6.508], [9.125, 2.944, 10.711], [2.601, 3.229, 6.027], [2.623, 0.866, 12.684], [6.55, 3.441, 10.387], [2.325, 1.642, 6.128], [1.69, 5.475, 11.816], [7.65, 1.052, 6.138], [3.783, 5.558, 10.208], [9.894, 7.629, 8.643], [8.082, 6.131, 16.781], [5.708, 5.776, 7.096], [1.197, 8.036, 6.367], [9.898, 6.134, 12.647], [0.794, 8.129, 7.965], [0.125, 5.529, 6.813], [5.484, 7.506, 10.872], [8.999, 10.402, 8.392], [2.305, 1.253, 7.731], [4.182, 4.955, 12.62], [0.942, 1.291, 5.386], [7.701, 0.554, 7.69], [5.988, 5.991, 8.683], [3.509, 1.893, 8.638], [6.215, 1.242, 14.892], [8.042, 7.751, 11.66], [5.064, 5.719, 13.716], [0.524, 9.231, 5.515], [6.509, 7.692, 12.149], [10.015, 2.284, 13.746], [0.227, 3.652, 13.229], [8.339, 3.732, 8.461], [0.672, 5.203, 13.056], [3.242, 3.494, 8.648], [4.696, 9.592, 7.204], [5.389, 7.23, 6.434], [7.774, 2.646, 6.085], [4.857, 0.524, 6.503], [4.173, 8.086, 7.112], [8.354, 5.416, 10.566], [3.883, 7.493, 8.605], [3.593, 0.827, 5.519], [8.06, 3.945, 10.014], [8.736, 9.944, 15.196], [9.134, 6.623, 11.299], [1.544, 5.079, 7.473], [6.196, 0.616, 5.604], [7.343, 1.253, 11.608], [4.912, 1.931, 12.026], [10.12, 7.333, 10.222], [0.556, 6.672, 5.746], [9.222, 0.395, 9.928], [5.166, 4.68, 14.97], [10.387, 0.167, 5.872], [2.803, 8.039, 6.251], [2.924, 4.26, 7.242], [6.349, 2.546, 11.744], [10.269, 0.291, 7.482], [5.138, 2.244, 20.2], [8.579, 0.405, 20.582], [6.131, 4.077, 21.671], [10.227, 8.846, 17.671], [1.856, 5.824, 22.648], [5.065, 5.83, 20.299], [1.032, 8.835, 15.092], [8.184, 4.526, 18.133], [6.985, 7.5, 17.579], [2.851, 8.236, 14.992], [6.716, 3.52, 12.964], [8.804, 7.879, 20.595], [9.541, 0.575, 22.426], [7.263, 2.916, 19.12], [3.508, 8.448, 17.119], [6.13, 0.577, 21.679], [8.327, 2.325, 22.773], [3.186, 7.575, 22.61], [7.019, 5.83, 21.053], [5.991, 0.692, 17.823], [3.443, 0.586, 18.782], [1.856, 9.321, 22.652], [4.12, 7.545, 20.897], [7.02, 2.326, 21.054], [10.493, 10.125, 16.128], [8.325, 5.819, 22.768], [1.819, 0.644, 16.688], [9.542, 0.794, 17.895], [6.748, 3.702, 16.867], [6.121, 8.866, 16.269], [9.543, 4.076, 22.413], [3.731, 10.02, 15.046], [2.546, 1.266, 14.704], [3.182, 0.573, 22.599], [0.105, 2.317, 21.71], [1.858, 3.667, 16.736], [7.02, 9.327, 21.056], [8.574, 4.273, 20.637], [2.701, 5.832, 20.827], [8.325, 9.321, 22.779], [0.104, 5.823, 21.712], [0.104, 9.321, 21.721], [6.129, 7.577, 21.68], [0.816, 4.07, 23.486], [4.067, 4.102, 20.78], [4.062, 0.486, 20.774], [6.804, 3.09, 14.873], [2.387, 2.276, 18.076], [6.864, 9.894, 14.732], [10.307, 5.418, 18.636], [9.542, 7.575, 22.422], [5.539, 2.58, 18.107], [3.184, 4.077, 22.598], [7.28, 6.084, 19.089], [9.478, 2.998, 17.559], [2.7, 9.26, 20.84], [2.426, 8.459, 12.754], [1.937, 9.243, 10.63], [2.886, 4.568, 15.395], [5.124, 9.251, 20.141], [0.816, 0.575, 23.495], [9.456, 9.444, 19.319], [6.268, 8.994, 13.065], [1.463, 7.029, 18.755], [8.72, 2.688, 14.621], [1.855, 2.322, 22.646], [0.815, 7.57, 23.493], [7.603, 9.004, 18.83], [4.374, -0.046, 17.097], [3.82, 3.652, 18.654], [1.483, 5.636, 14.411], [2.672, 2.317, 20.764], [9.78, 1.253, 12.492], [3.014, 3.058, 14.228], [3.898, 7.202, 17.21], [9.99, 1.991, 18.122], [4.018, 1.924, 16.588], [0.642, 6.226, 18.698], [3.113, 6.406, 16.6], [4.137, 6.934, 14.259], [0.502, 2.114, 18.895], [0.494, 1.378, 14.702], [2.178, 8.89, 11.692], [4.954, 6.866, 17.798]]}, "run_times": ["melt and quench of 2 cells with the learned potential PET-MAD, 64 runs (156 atoms): 2,138 to 4,787 s each on 4 vCPUs (AMD EPYC, Intel Xeon).", "r²SCAN relaxation, 121 runs (156 atoms): 128 to 679 s each on 16 vCPUs (AMD EPYC, Intel Xeon).", "HSE06 single point, 3 runs (156 atoms): 426 to 552 s each on 16 vCPUs (AMD EPYC)."]}